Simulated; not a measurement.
{"formula": "Ba2Ce3S8", "space_group": "C2/m", "property": "refractive index and optical absorption", "method": {"name": "r²SCAN+rVV10 by independent particles, moved to HSE06's gap, without excitons, local fields, phonons or spin–orbit coupling", "program": "dft", "known_error": "In our tests on 54 crystals with direct gaps over 1.2 eV, it missed the refractive index measured below the gap by 3% on average, while Abbe numbers were about a quarter too high, and absorption near the edge was often only half the measured."}, "notes": ["r²SCAN+rVV10 misplaces the f levels of Ce, so the transitions from or to them are unreliable.", "The onsets share the error of HSE06's gap. In our three tests on gaps that end in an empty f level, HSE06 without spin–orbit coupling lay 0 to 1.1 eV above the measured optical gap.", "Coordinates of k are in the reciprocal axes of the conventional cell.", "The remaining notes are on the crystal's structure and ground state.", "r²SCAN leaves the 4f electron of trivalent Ce at the Fermi level, which can make an insulator a metal. A partly filled 4f shell has several states in r²SCAN, and a calculation can end in one that is up to 0.1 eV per atom above the lowest.", "The gap in r²SCAN+rVV10 is typically 20 to 30% too narrow, by our tests."], "caution": "Some of these results are doubtful; see the notes after them.", "structure": {"cell": {"a": 14.662, "b": 8.336, "c": 7.022, "beta": 110.22}, "sites": [["Ba", "4i", 0.2767, 0, 0.841], ["Ce", "2a", 0, 0, 0], ["Ce", "4h", 0, 0.2581, 0.5], ["S", "4i", 0.1025, 0, 0.4099], ["S", "4i", 0.386, 0, 0.5283], ["S", "8j", 0.1092, 0.2199, 0.8964]], "relaxed_in": "r²SCAN+rVV10", "starting_structure": "a calculated one from the Alexandria database"}, "values": {"refractive_index_at_long_wavelengths": 2.39, "electronic_permittivity": 5.71, "refractive_index_at_589_nm": 2.74, "refractive_index_at_589_nm_by_polarisation": {"perpendicular to the bc plane": 2.54, "along c": 2.77, "along b": 2.88}, "birefringence_at_long_wavelengths": 0.176, "birefringence_at_589_nm": 0.335, "abbe_number": null, "onset_of_direct_absorption_at_1_per_μm_eV": 2.4, "onset_above_band_gap_eV": 0.17, "onset_of_direct_absorption_at_10_per_μm_eV": 2.5, "direct_absorption_at_589_nm_per_μm": 0, "efficiency_of_an_ideal_solar_cell_0.5_μm_thick_by_direct_absorption_percent": 13.5}, "ground_state": {"method": "r²SCAN+rVV10", "program": "dft", "energy_above_hull_meV_per_atom": 101, "magnetic_order": "none"}, "notes_on_the_results": {"notes": ["Every transition is moved up by 0.91 eV, which makes the least direct gap 2.30 eV, as in HSE06. The band gap in HSE06 is 2.23 eV, and without phonons nothing is absorbed between the two.", "The transition across r²SCAN+rVV10's least direct gap, at a point near k = (0.01, 0.52, 0.47), is forbidden or nearly so: its Kane energy 2|p|²/m is under 0.01 eV. No transition at that point up to 3.0 eV higher has a mean Kane energy of 1 eV.", "The polarisations' onsets lie close together: their spread, from where one reaches 1 per μm to where all do, is 0.05 eV.", "Up to 9 eV, the mean ε₂, smoothed by 0.1 eV, has peaks of 5.8 at 3.0 eV, 3.6 at 5.0 eV and 5.8 at 6.8 eV.", "The mean index rises by 0.6137 from 656 to 486 nm, for an Abbe number of 2.8, which doesn't count, since the crystal absorbs at or near those wavelengths.", "Sunlight (AM1.5G) offers 10.1 mA/cm² above the band gap of 2.23 eV, of which a film 500 nm thick on a mirror, with no reflection at its front, absorbs 7.6 by direct transitions. With only the radiative loss of a perfect absorber with that gap, a film's efficiency would be 13.5%.", "Spin–orbit coupling, which is left out, narrows the band gap by 0.10 eV, and may move the onsets by as much.", "The remaining notes are on the crystal's structure and ground state.", "Its Ce comes out tetravalent, with no moment, which is doubtful in a compound without N, O, F or Cl: in our tests Ce was trivalent in all 30 such compounds that had a gap and a measured structure, though most of their formulas ask for that. So the real crystal, if it exists, may have moments on Ce, and then a narrower gap or none, whatever the method's usual error."]}, "run_times": {"this_property": ["HSE06 single point with band energies (13 atoms, 48 k-points, bands at 8 k-points): 3.1 min on 32 vCPUs (Intel Xeon).", "r²SCAN+rVV10 single point with independent-particle optics (13 atoms, 48 k-points, 169 bands, k·p interpolation between the k-points): 2.4 min on 4 vCPUs (Intel Xeon).", "r²SCAN+rVV10 single point with independent-particle optics (13 atoms, 48 k-points, 1 k-point for the optics, 68 empty bands): 74 s on 4 vCPUs (Intel Xeon).", "Together these used 1.9 vCPU-hours."]}}